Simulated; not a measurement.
{"formula": "Cu12Sb4S13", "space_group": "I-43m", "property": "each d shell's own U and V, and the gap and moments with them", "method": {"name": "linear response for U and V, starting from the crystal as relaxed in r²SCAN", "program": "dft", "settings": {"element": "Cu"}, "run_in": "PBEsol+U+V", "as_run": ["Linear response in the DFT code, in PBEsol, gives this crystal no U. Cu has a full d shell, with every orbital at least 96% filled, and a full shell barely responds to a shift of its levels, so that a U from it would mean nothing."], "in_general": "U, the repulsion within a d shell, and V, that with the ligands' p shells, come from their occupations' response to shifted levels, self-consistently in PBEsol, on the ground state's structure and magnetic order. A U belongs to its functional and orbitals, here the 2+ ions'. Gaps missed measured ones by 0.7 eV on average. A 3d oxide's valence top can be falsely O p, as in LiCoO₂. The DFT code calculates the states, their responses and each U and V. Our own scripts take means, gaps and orbitals' shares from its outputs, and the middle of any V that it gives only as a range.", "caveats": ["The ground state's runs didn't search the filling of the open d or f shell, so a state of lower energy, perhaps with a gap, may have been missed."]}, "structure": {"cell": {"a": 10.306}, "sites": [["Cu", "12d", 0.25, 0.5, 0], ["Cu", "12e", 0.2222, 0, 0], ["Sb", "8c", 0.2286, 0.2286, 0.2286], ["S", "2a", 0, 0, 0], ["S", "24g", 0.1163, 0.1163, 0.635]], "relaxed_in": "r²SCAN", "starting_structure": "a measured one from the Crystallography Open Database"}, "values": {"mean_U_by_linear_response_in_eV": null, "mean_V_to_the_ligands_by_linear_response_in_eV": null, "band_gap_by_PBEsol+U+V_in_eV": null, "largest_moment_of_an_atom_by_PBEsol+U+V_in_μB": null, "d_share_of_the_valence-band_top_by_PBEsol+U+V_in_%": null}, "notes_on_the_results": {"notes": ["Linear response in the DFT code, in PBEsol, gives this crystal no U. Cu has a full d shell, with every orbital at least 96% filled, and a full shell barely responds to a shift of its levels, so that a U from it would mean nothing."]}, "run_times": {"this_calculation": ["PBEsol+U+V ground-state search (29 atoms, 2×2×2 k-mesh, spin-polarised): 13 s on 60 vCPUs (AMD EPYC)."]}}